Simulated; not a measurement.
{"formula": "DyAl3Cl12", "space_group": "P3_112", "property": "point defect", "of": {"defect": "interstitial H"}, "method": {"name": "HSE06 supercell at one k-point, with the atoms held where r²SCAN+rVV10 left them after a search in PBEsol, and corrected for its size", "program": "VASP 6.6.1, with our DFT code for the band gap and the permittivities, and pydefect 0.10.1 for the correction", "known_error": "Hydrogen's levels were 0.09 eV from measured ones on average in eight semiconductors, though in wide gaps it came out deep where a shallow state is also seen."}, "notes": ["Only its likeliest places were calculated, so a lower one may have been missed. Only the nearest neighbours are listed, so longer bonds may be left out.", "The remaining notes are on the crystal's structure and ground state.", "Dy is calculated as trivalent, with its 4f electrons held in the core, so their moment and levels are left out. Its PAW file is pslibrary's, regenerated with an added f projector that was set by agreement with VASP.", "The gap in r²SCAN+rVV10 is usually too narrow, but the 4f levels that are left out, above all Pr's and Tb's, can really lie inside a wide gap, and make the real one narrower still."], "caution": "Some of these results are doubtful; see the notes after them.", "values": {"host_band_gap_eV": 5.7, "stable_charges": [1, -1], "transition_levels": [{"charges": "+1/-1", "above_valence_band_eV": 2.94, "below_conduction_band_eV": 2.77}]}, "structure": {"cell": {"a": 10.331, "c": 15.305}, "sites": [["Dy", "3a", 0.1689, 0.8311, "1/3"], ["Al", "3b", 0.9286, 0.0714, "5/6"], ["Al", "6c", 0.0305, 0.4434, 0.2653], ["Cl", "6c", 0.0092, 0.1754, 0.5147], ["Cl", "6c", 0.0208, 0.4775, 0.6087], ["Cl", "6c", 0.1589, 0.3401, 0.2846], ["Cl", "6c", 0.1616, 0.5028, 0.8041], ["Cl", "6c", 0.2796, 0.1297, 0.3849], ["Cl", "6c", 0.5007, 0.1808, 0.8753]], "relaxed_in": "r²SCAN+rVV10", "starting_structure": "a measured one from the Crystallography Open Database"}, "ground_state": {"method": "r²SCAN+rVV10", "program": "our DFT code", "energy_above_hull_meV_per_atom": 39, "magnetic_order_without_4f_moments": "none"}, "notes_on_the_results": {"notes": ["Charges from +1 to −1 were calculated, in a supercell of 48 atoms whose images lie 10.3 Å apart. There, at one mean-value k-point, away from Γ, VASP relaxed eleven defect structures with PBEsol, and then, with r²SCAN+rVV10, the best at each charge that the defect held. A relaxation stops, often at its first step in the second functional, once it is predicted to gain under 4 meV more in the first or 8 meV in the second, and that gain is counted. One that runs out of steps may have up to 50 meV left. The size correction (after Kumagai and Oba) uses a static permittivity taken as 3.9. In our DFT code's perturbation theory with r²SCAN a polar vibration is too near zero in frequency to fix the permittivity, and that vibration is taken as real and very soft.", "VASP then ran HSE06 on three of the defect's structures and on the perfect cell, with the atoms held. Those are the states that were stable in r²SCAN or might become so, and the hybrid hasn't tested any other charge. The valence-band top is the perfect cell's highest level, moved by r²SCAN's step from its k-point to the true top, and the gap of 5.7 eV is HSE06's by our DFT code. The 4f electrons of Dy are held in the core, so any band edge, level or trapping that they would bring is left out.", "As the Fermi level rises through the gap, the defect's charge goes from +1 to −1. (+1/−1) lies 2.94 eV above the valence-band top and 2.77 eV below the conduction-band bottom. It takes more than one electron at once (negative U), and there the charge 0 lies 1.02 eV higher.", "Counting from the valence-band top, the study from r²SCAN+rVV10's energies, in the same gap, has (+1/−1) at 2.91 eV.", "At a charge of +1, it has 2 Cl at 1.54 to 1.59 Å, and 3 Cl atoms have moved 0.7 to 0.9 Å off their sites. At a charge of −1, it has 1 Al at 1.66 Å and 1 Dy at 2.12 Å, and 2 Cl atoms have moved 1.2 to 1.4 Å off their sites.", "HSE06 often makes so wide a gap too narrow, by a few tenths of an eV or, in the widest, by over 2 eV, so levels may lie further from one edge or both than is given, and one just inside the true gap may be missed.", "The remaining notes are on the crystal's structure and ground state.", "Its volume ends 5% smaller than in the measured structure from which it began. The calculation leaves out thermal and zero-point expansion."]}, "run_times": {"this_property": ["Our DFT code, r²SCAN single point (48 atoms, 12 k-points): 48 s on 4 vCPUs (AMD EPYC).", "Our DFT code, r²SCAN single point (48 atoms, 48 k-points): 26 s on 16 vCPUs (AMD EPYC).", "Our DFT code, r²SCAN single point with band energies, 3 runs (48 atoms): from 18 s (12 k-points, bands at 3 k-points) to 33 s (12 k-points, bands at 18 k-points) on 16 vCPUs (AMD EPYC), summing to 70 s.", "Our DFT code, HSE06 single point (48 atoms, 3 k-points): 2.0 min on 32 vCPUs (AMD EPYC).", "Our DFT code, r²SCAN DFPT Γ-point phonons, permittivity and Born charges with their ground state (48 atoms, 12 k-points): 90 min on 16 vCPUs (AMD EPYC).", "pydefect, finite-size charge corrections, 13 runs: 2 to 3 s each on 4 vCPUs (AMD EPYC), summing to 27 s.", "Its runs, timed or not, include those on the perfect crystal, and the semilocal search for the defect's structures."]}}